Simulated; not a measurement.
{"formula": "Sc6O", "space_group": "Pnma", "property": "Bader charges", "method": {"name": "r²SCAN, with Bader's analysis of the density", "program": "our DFT code", "known_error": "In our tests on over 100 crystals, our DFT code's and VASP's mean charges of an element differed by 0.01 e in the median, and by about 0.3 e at most, in perchlorates, where our DFT code's match a calculation with all the electrons."}, "notes": ["Sites are numbered by element in the order of the structure's list, and are given only where an element's atoms differ by 0.05 e or more.", "A Bader charge is not an oxidation state: in a salt it's usually smaller, and in an alloy it also counts how the atoms share the space.", "Our own script averages the atoms' charges, and gives any maximum of the density on a bond between two like atoms of a non-metal or metalloid to those atoms.", "Electrons between the atoms, as in an electride, count as an atom's unless the density has a maximum there.", "The remaining notes are on the crystal's structure and ground state.", "r²SCAN can give a metal moments that are too large, or that the real one lacks, and can choose the wrong order."], "structure": {"cell": {"a": 10.637, "b": 9.732, "c": 5.658}, "sites": [["Sc", "4c", 0.0092, 0.25, 0.2241], ["Sc", "4c", 0.2615, 0.25, 0.9127], ["Sc", "8d", 0.0023, 0.0905, 0.741], ["Sc", "8d", 0.2391, 0.5865, 0.9261], ["O", "4c", 0.3794, 0.25, 0.5903]], "relaxed_in": "r²SCAN", "starting_structure": "a calculated one from the Alexandria database"}, "values": {"mean_charges_e": {"Sc": 0.3, "O": -1.61}, "charges_of_unlike_sites_e": {"Sc1": 0.43, "Sc2": 0.1, "Sc3": 0.43, "Sc4": 0.21}, "mean_basin_volumes_Å3": {"Sc": 22.0, "O": 12.7}, "electrons_outside_the_atoms_per_formula_unit": 0.21}, "ground_state": {"method": "r²SCAN", "program": "our DFT code", "energy_above_hull_meV_per_atom": 32, "magnetic_order": "antiferromagnetic"}, "notes_on_the_results": {"notes": ["The density has maxima away from the nuclei, whose 0.21 electrons per formula unit belong to no atom."]}, "run_times": {"this_property": ["Our DFT code, r²SCAN single point with Bader charges (28 atoms, 160 k-points, spin-polarised): 11 min on 32 vCPUs (AMD EPYC).", "Our DFT code, r²SCAN single point with Bader charges (28 atoms, 160 k-points, spin-polarised): 6.1 min on 16 vCPUs (AMD EPYC).", "Together these used 7.3 vCPU-hours."]}}